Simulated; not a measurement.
{"formula": "C10H10N4O4S2", "space_group": "P2_1/c", "property": "spin–orbit splittings at the band edges", "method": {"name": "r²SCAN with spin–orbit coupling", "program": "dft", "known_error": "In our tests on 11 semiconductors with no atom heavier than tellurium, r²SCAN's split-off energies were typically 5% under the measured ones (in Carrier and Wei, arXiv:cond-mat/0403409), while its gaps are usually too narrow, and its spin splittings have had only one test against measurement (Sakano et al., arXiv:1205.3005)."}, "notes": ["The bands, and so the gap, were made self-consistent with spin–orbit coupling, with no atom moved.", "The crystal has an inversion, which with time reversal keeps every level twofold, so no band's spins are split.", "Coordinates of k are in the reciprocal axes of the conventional cell.", "The remaining notes are on the crystal's structure and ground state.", "In a crystal of molecules, the gap in r²SCAN+rVV10 was typically 35 to 45% narrower than by G₀W₀ in our tests."], "structure": {"cell": {"a": 5.262, "b": 7.823, "c": 14.112, "beta": 98.82}, "sites": [["C", "4e", 0.0193, 0.0149, 0.4513], ["C", "4e", 0.0994, 0.0312, 0.9813], ["C", "4e", 0.1127, 0.6249, 0.1122], ["C", "4e", 0.237, 0.5243, 0.8252], ["C", "4e", 0.3079, 0.135, 0.0369], ["H", "4e", 0.1138, 0.0109, 0.9063], ["H", "4e", 0.2703, 0.707, 0.1012], ["H", "4e", 0.3452, 0.6612, 0.9531], ["H", "4e", 0.4192, 0.5368, 0.7109], ["H", "4e", 0.4745, 0.1866, 0.6923], ["O", "4e", 0.3279, 0.1406, 0.1274], ["O", "4e", 0.4532, 0.215, 0.9887], ["N", "4e", 0.2144, 0.5702, 0.9146], ["N", "4e", 0.4047, 0.5919, 0.7754], ["S", "4e", 0.0099, 0.1284, 0.2812]], "relaxed_in": "r²SCAN+rVV10", "starting_structure": "a measured one from the Crystallography Open Database"}, "values": {"r²SCAN_gap_without_the_coupling_eV": 2.55, "r²SCAN_gap_with_the_coupling_eV": 2.55, "valence_top_at": "near k = (0, 0.42, 0)", "conduction_bottom_at": "near k = (0.5, 0.48, −0.16)", "valence_spin_splitting_meV": 0, "valence_spin_splitting_coefficient_α_eV_Å": 0, "conduction_spin_splitting_meV": 0, "conduction_spin_splitting_coefficient_α_eV_Å": 0}, "ground_state": {"method": "r²SCAN+rVV10", "program": "dft", "energy_above_hull_meV_per_atom": 183, "magnetic_order": "none"}, "notes_on_the_results": {"notes": ["Without the coupling, neither edge is a threefold level that lies clear of the other bands, so no split-off energy is given."]}, "run_times": {"this_property": ["r²SCAN single point, 2 runs (60 atoms): 6 s (20 k-points) and 11 s (72 k-points) on 16 vCPUs (AMD EPYC).", "r²SCAN single point with band energies, 3 runs (60 atoms, 20 k-points): from 20 s (bands at 57 k-points) to 45 s (bands at 41 k-points) on 16 vCPUs (Intel Xeon), summing to 88 s.", "r²SCAN+SOC single point with band energies (60 atoms, 20 k-points, with a search for the band edges over many further k-points): 41 s on 16 vCPUs (Intel Xeon).", "Together these used 39 vCPU-minutes."]}}